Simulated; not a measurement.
{"formula": "CuZn2AlSe4", "space_group": "I-42m", "property": "self-trapping of a carrier as a small polaron", "of": {"carrier": "hole"}, "method": {"name": "r²SCAN supercell at one k-point, searched from several distortions in PBEsol, with the carrier's self-interaction avoided by taking its energy from an orbital of the distorted, neutral cell and its forces from a run with a twentieth of it", "program": "VASP 6.6.1, with our DFT code for the permittivities", "known_error": "In 34 cases in oxides and halides, of which only three were free holes, it agreed with measurement on whether a carrier traps itself."}, "notes": ["A starting distortion around a single atom was calculated for Cu and Se, and for no other element.", "The remaining notes are on the crystal's structure and ground state.", "r²SCAN puts Cu's and Ag's filled d levels too high, so such a compound's gap is typically 0.6 to 1.1 eV too narrow, and can close."], "structure": {"cell": {"a": 5.633, "c": 11.182}, "sites": [["Cu", "2a", 0, 0, 0], ["Zn", "4d", 0, 0.5, 0.25], ["Al", "2b", 0, 0, 0.5], ["Se", "8i", 0.2485, 0.2485, 0.3781]], "relaxed_in": "r²SCAN", "starting_structure": "a calculated one, made by putting other elements into a structure from the Materials Project or the Crystallography Open Database and relaxing it with the learned potential PET-OMat"}, "values": {"trapping_energy_eV": 0.0}, "ground_state": {"method": "r²SCAN", "program": "our DFT code", "energy_above_hull_meV_per_atom": 0, "magnetic_order": "none"}, "notes_on_the_results": {"notes": ["The supercell has 48 atoms, and its images lie 10.5 Å apart. In that cell, at one mean-value k-point, away from Γ, VASP relaxed five starting distortions with PBEsol, in which none bound the hole, and then the likeliest of them with r²SCAN. In r²SCAN, at that k-point, the undistorted cell's highest filled orbital is 59% on Cu and 37% on Se, counting only what lies within spheres about the atoms.", "No self-trapped hole was found. From the likeliest starting structure it spread too far to count as localised in both functionals, even when the forces that it exerts on the atoms were artificially increased. So the trapping energy is given as 0. A large polaron, wider than the cell, isn't ruled out."]}, "run_times": {"this_property": ["Our DFT code, r²SCAN single point (8 atoms, 75 k-points): 11 s on 4 vCPUs (AMD EPYC).", "Our DFT code, r²SCAN DFPT Γ-point phonons, permittivity and Born charges with their ground state (8 atoms, 147 k-points, further k-points of its own for the field's response): 46 s on 16 vCPUs (AMD EPYC)."]}}